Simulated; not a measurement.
{"formula": "SmCd", "space_group": "Pm-3m", "property": "magnetic ground state among collinear orders", "method": {"name": "r²SCAN", "program": "our DFT code", "known_error": "On metals with no moment on V to Ni or in an f shell in our tests, it told rightly whether a magnet has a net moment or is an antiferromagnet in 4 of 7, gave moments to 7 of 18 that have no magnetic order, and made weak magnets' moments several times too large. Its competing phases and elements may have used one too. Put on one zero, their energies agreed within 0.13 meV per atom in nine of ten, but about one magnetic run in fifty ended in another state."}, "notes": ["The moments are spins alone, and a site's is that within a sphere whose radius is about 0.4 of its atom's shortest bond.", "The polarisation is averaged over about 0.1 eV.", "Sm is calculated as trivalent, with its 4f electrons held in the core, so their moment and levels are left out. Its PAW file is pslibrary's, regenerated with an added f projector that was set by agreement with VASP."], "caution": "Some of these results are doubtful; see the notes after them.", "values": {"magnetic_order_without_4f_moments": "ferromagnetic", "kind_of_order_is_decided_in_this_method": true, "net_moment_without_4f_moments_μB_per_formula_unit": 0.49, "magnetisation_without_4f_moments_T": 0.11, "site_moments_without_4f_moments_μB": {"Sm": 0.21, "Cd": 0.04}, "spin_polarisation_at_fermi_level_percent_without_4f_moments": 33, "list_of_orders": [{"order": "parallel spins", "energy_meV_per_magnetic_atom": 0}, {"order": "no moments", "energy_meV_per_magnetic_atom": 15.4}]}, "structure": {"cell": {"a": 3.792}, "sites": [["Sm", "1a", 0, 0, 0], ["Cd", "1b", 0.5, 0.5, 0.5]], "relaxed_in": "r²SCAN", "starting_structure": "a measured one from the Crystallography Open Database"}, "measured": ["The measured magnetic order is ferromagnetic, at 77 K, by magnetisation measurements, on a polycrystal (Stewart et al., Australian Journal of Physics, 1974). The calculation holds the 4f electrons of Sm in the core, and so leaves out their moments.", "A real order can be non-collinear, or repeat over a longer distance than any of the few arrangements that are calculated."], "ground_state": {"method": "r²SCAN", "program": "our DFT code", "energy_above_hull_meV_per_atom": 0}, "notes_on_the_results": {"notes": ["By their coarse meshes of k-points, the list's energies can be several meV off.", "Its only moments lie outside the 4f shells of Sm. The real crystal's order would be set by the 4f moments, which are left out.", "An estimate puts this formula's other structure higher. It rests on a stored DFT result in VASP's r²SCAN, shifted by a fit to the scale of our DFT code's r²SCAN. Only the shift depends on a structure that a learned potential relaxed.", "DFT often gives a metal weak moments, outside its 4f shells, that the real one lacks, so this one's may not be real.", "This is the lowest state found from six collinear starts. The list's distances and energies, per Sm, are from rougher runs with fewer k-points, on the structure relaxed from parallel spins. With the two compared states relaxed and with the full k-points, the best other state lies 15.1 meV per Sm higher."]}}